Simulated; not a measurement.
{"formula": "BaPt(BO3)2", "space_group": "R-3", "property": "lattice thermal conductivity", "of": {"temperature_K": 600}, "method": {"name": "the phonons' Boltzmann equation with three-phonon, four-phonon and isotope scattering, and wave-like tunnelling between branches, on forces from r²SCAN", "program": "The DFT code, phono3py 4.13 and FourPhonon 1.3, with our own scripts for the force constants", "known_error": "In our test of r²SCAN near 300 K on 44 crystals that are bonded in three dimensions, it lay typically 13% above single crystals' measured values and 50% above polycrystals', and one in ten was off by a factor of 2."}, "notes": ["The crystal is taken as perfectly ordered, and any mixing of its elements on one kind of site, as in a solid solution, would usually lower the conductivity, and greatly if their masses differ widely.", "The conductivity is a mean over directions, for the perfect lattice as it is at 0 K, whether or not that survives to this temperature.", "The force constants were fitted to the forces in 142 randomly displaced supercells, with Born charges found by perturbation theory with r²SCAN.", "The strongest bonds set the cubic forces' share, which says little of a loosely held atom.", "The carriers' medians are weighted by the heat that each mode carries, and that of the free path needn't be the product of the other two. These medians follow whichever modes still carry the heat, so more scattering can raise them.", "Branches are counted from the lowest at each wavevector.", "The phonons' mesh has 1,089 wavevectors, and a listed mode's share of the heat is that of all its equivalent wavevectors together. The modes nearest Γ also stand for the longer waves that the mesh misses, so their shares, and those of the lowest frequencies, depend on the mesh. The four-phonon rates are sampled at random, so the lifetime and share of a mode that is scattered mostly that way can be far off.", "Tunnelling between branches is in the conductivity, and is left out of the shares of the heat and of the medians.", "Wavevectors q are in the reciprocal axes of the conventional cell.", "The values leave out spin–orbit coupling.", "The remaining notes are on the crystal's structure and ground state.", "In our tests on compounds of Rh, Ir, Pd, Pt or Au with oxygen or a halogen, the gap in r²SCAN was typically 30 to 50% narrower than HSE06's, which may itself be too wide."], "values": {"conductivity_W_per_m_K": 3.6, "conductivity_by_axis_W_per_m_K": {"a": 4.2, "b": 4.2, "c": 2.2}, "isotopically_pure_conductivity_W_per_m_K": 3.6, "conductivity_in_100_nm_grains_W_per_m_K": 2.7, "conductivity_by_axis_within_one_100_nm_grain_W_per_m_K": {"a": 3.3, "b": 3.3, "c": 1.6}, "frequency_below_which_heat_is_carried_in_100_nm_grains_cm-1": {"50%": 67, "90%": 180}, "percent_of_heat_by_the_lowest_three_branches_in_100_nm_grains": 68, "lattice_thermal_diffusivity_mm2_per_s": 1.3, "isochoric_heat_capacity_MJ_per_m3_K": 2.81, "heat_carriers": {"median_free_path_nm": 25, "median_speed_km_per_s": 2.7, "median_lifetime_ps": 7.3, "percent_of_heat_capacity_that_carries_half_the_heat": 0.79}, "frequency_below_which_heat_is_carried_cm-1": {"50%": 56, "90%": 152}, "percent_of_heat_by_frequency_cm-1": {"0 to 50": 43, "50 to 100": 36, "100 to 150": 11, "150 to 200": 4, "200 to 250": 0, "250 to 300": 1, "over 300": 5}, "percent_of_heat_by_branch": {"1": 22, "2": 28, "3": 26, "4": 4, "5": 6, "6": 5, "7 to 30": 9}, "modes_that_carry_the_most_heat": [{"branch": 3, "at": "q = (1/11, 0, 0)", "equivalent_wavevectors": 6, "frequency_cm-1": 43, "speed_km_per_s": 6.0, "lifetime_ps": 18, "percent_of_heat": 6.5}, {"branch": 2, "at": "q = (1/11, 0, 0)", "equivalent_wavevectors": 6, "frequency_cm-1": 24, "speed_km_per_s": 3.7, "lifetime_ps": 25, "percent_of_heat": 3.5}, {"branch": 2, "at": "q = (1/11, 0, 1/3)", "equivalent_wavevectors": 6, "frequency_cm-1": 23, "speed_km_per_s": 2.7, "lifetime_ps": 49, "percent_of_heat": 3.2}, {"branch": 1, "at": "q = (1/11, 0, 1/3)", "equivalent_wavevectors": 6, "frequency_cm-1": 22, "speed_km_per_s": 3.0, "lifetime_ps": 40, "percent_of_heat": 3.1}, {"branch": 3, "at": "q = (0, 0, 1/3)", "equivalent_wavevectors": 2, "frequency_cm-1": 28, "speed_km_per_s": 4.5, "lifetime_ps": 43, "percent_of_heat": 2.9}, {"branch": 3, "at": "q = (0, 1/11, 1/3)", "equivalent_wavevectors": 6, "frequency_cm-1": 47, "speed_km_per_s": 5.2, "lifetime_ps": 11, "percent_of_heat": 2.6}, {"branch": 3, "at": "q = (1/11, 0, 1/3)", "equivalent_wavevectors": 6, "frequency_cm-1": 52, "speed_km_per_s": 5.4, "lifetime_ps": 8.5, "percent_of_heat": 2.2}, {"branch": 3, "at": "q = (1/11, 1/11, 0)", "equivalent_wavevectors": 6, "frequency_cm-1": 73, "speed_km_per_s": 5.4, "lifetime_ps": 9.9, "percent_of_heat": 2.2}], "heat_capacity_weighted_anharmonic_linewidth_percent_of_frequency": 3.0, "cubic_forces_at_classical_thermal_displacements_percent_of_harmonic": 19, "four_phonon_percent_of_heat_carrying_phonons_scattering": 15, "tunnelling_percent_of_conductivity": 9}, "structure": {"cell": {"a": 4.919, "c": 17.923}, "sites": [["Ba", "3a", 0, 0, 0], ["Pt", "3b", 0, 0, 0.5], ["B", "6c", 0, 0, 0.2252], ["O", "18f", 0.0336, 0.4142, 0.898]], "relaxed_in": "r²SCAN", "starting_structure": "a calculated one, made by putting other elements into a structure from the Materials Project or the Crystallography Open Database and relaxing it with the learned potential PET-OMat"}, "ground_state": {"method": "r²SCAN", "program": "dft", "energy_above_hull_meV_per_atom": 26, "magnetic_order": "none"}, "notes_on_the_results": {"notes": ["The conductivity would be 19% higher without four-phonon scattering, and 1% lower in the relaxation-time approximation.", "Our own correction for the longest sound waves, which phono3py's mesh samples poorly, gives 11% of the conductivity.", "The grains' walls are taken to scatter every phonon. The conductivity in grains includes 0.30 W/(m K) of tunnelling, which was calculated again with the walls' scattering added to the modes' widths. The values by axis within one grain include tunnelling.", "Tunnelling isn't calculated again for the mean values without four-phonon scattering and with one isotope of each element, but is held at 0.31 W/(m K).", "By the fitted force constants, the lowest optical mode at Γ is 91 cm⁻¹, moving the atoms mostly perpendicular to c, with 67% of its kinetic energy on Ba, 19% on Pt and 13% on O; and the lowest mode of the waves that double the cell, at q = (0, 0, 3/2), is 56 cm⁻¹, moving the atoms mostly perpendicular to c, with 63% of its kinetic energy on Pt and 31% on O. A mode can be low because its atoms are heavy, so these shares needn't show which atom is held most loosely.", "A separate calculation of its harmonic spectrum, by frozen waves, found no imaginary mode at its own wavevectors."]}, "run_times": {"this_property": ["Drawing of randomly displaced supercells: 2 s on 4 vCPUs (AMD EPYC).", "r²SCAN single point, 144 runs: from 6 s (30 atoms, 2×2×2 k-mesh) to 21 s (50 atoms, 2×2×2 k-mesh) on 4 vCPUs (AMD EPYC), summing to 30 min.", "r²SCAN single point, 2 runs (50 atoms, 12 k-points): 8 s each on 16 vCPUs (AMD EPYC).", "r²SCAN DFPT permittivity and Born charges with their ground state (10 atoms, 196 k-points, further k-points of its own for the field's response): 12 s on 16 vCPUs (AMD EPYC).", "phono3py and FourPhonon, phonon Boltzmann transport with three-phonon scattering and randomly sampled four-phonon processes, after a fit of force constants to given forces (10 atoms, 1,089 three-phonon q-points): 3.3 min on 16 vCPUs (AMD EPYC).", "Together these used 3.0 vCPU-hours."]}}